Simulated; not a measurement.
{"formula": "Ga2AlCrO6", "space_group": "R3", "property": "magnetic ordering temperature, exchange couplings and magnons", "method": {"name": "r²SCAN+U (U = 1 eV on Cr) fit to collinear orders' energies, with a classical Monte Carlo", "program": "The DFT code and UppASD 6.0.2", "known_error": "On oxides and fluorides with a U it was mostly too low, and came within a quarter of the measured ordering temperature for 7 of 9 in our first test but only 1 of 11 in a second, where it gave 0.1 to 2 times the measured one, and it was far too high for a ferromagnetic iodide."}, "notes": ["These values belong to the calculated collinear order, which may well not be the real one, and another order would have others.", "The couplings are from the energies of collinear orders, with the relaxed crystal held. 20 runs were made, in cells of up to 40 atoms. The k-meshes have 24 to 60 points.", "The model leaves out anisotropy, which can hold a collinear order against a small gain.", "The Curie–Weiss temperature is much rougher than an ordering temperature, and can have the wrong sign where couplings compete.", "A coupling's neighbours are the number of such pairs that an atom of its first site has, on average.", "With the same couplings, quantum spins S would have mean-field and Curie–Weiss temperatures (S + 1)/S times as large as these classical ones.", "With a U the couplings and magnons may still be too strong. Classical spins order too low, which can hide that in the temperature.", "The remaining notes are on the crystal's structure and ground state.", "In our tests on oxides, the gap in r²SCAN with a U missed measured ones by 0.5 eV on average, and was about as often too wide as too narrow.", "r²SCAN+U can choose the wrong magnetic order, or give one to a crystal that really has none."], "caution": "Some of these results are doubtful; see the notes after them.", "structure": {"cell": {"a": 4.935, "c": 13.35}, "sites": [["Ga", "3a", 0, 0, 0], ["Ga", "3a", 0, 0, 0.4992], ["Al", "3a", 0, 0, 0.2069], ["Cr", "3a", 0, 0, 0.7055], ["O", "9b", 0.0292, 0.3488, 0.2741], ["O", "9b", 0.0373, 0.6712, 0.7772]], "relaxed_in": "r²SCAN+U (U = 1 eV on Cr)", "starting_structure": "a calculated one from the Alexandria database"}, "values": {"neel_temperature_K": null, "mean_field_temperature_K": null, "curie_weiss_temperature_K": -5.0, "model_keeps_the_order": false, "magnon_bandwidth_meV": null, "mean_spins_with_what_they_induce_μB": {"Cr": 3.0}, "chief_couplings": [{"pair": "Cr–Cr", "distance_Å": 4.93, "neighbours": 6, "spins": "67% opposed", "J_meV": -0.3}, {"pair": "Cr–Cr", "distance_Å": 5.28, "neighbours": 6, "spins": "33% opposed", "J_meV": 0.11}, {"pair": "Cr–Cr", "distance_Å": 7.23, "neighbours": 6, "spins": "opposed", "J_meV": 0.0}, {"pair": "Cr–Cr", "distance_Å": 8.55, "neighbours": 6, "spins": "67% opposed", "J_meV": -0.01}, {"pair": "Cr–Cr", "distance_Å": 8.75, "neighbours": 6, "spins": "33% opposed", "J_meV": 0.0}]}, "ground_state": {"method": "r²SCAN+U", "program": "dft", "energy_above_hull_meV_per_atom": 20, "magnetic_order": "antiferromagnetic"}, "notes_on_the_results": {"notes": ["They are fitted to E = −Σ J e·e over pairs of unit vectors, so a positive J favours parallel spins. There are 7 couplings, out to 9.3 Å, which take in those of longer bonds. Of the couplings, 2 are too small to tell from none, and taken as none. The fit misses the energies by 0.00 meV per spin, where those energies span 1.7 meV per spin.", "All of one atom's couplings add up to: Cr +0.86 meV. In such a sum each counts as positive where it favours this order. In the model, parallel spins lie 1.1 meV per spin above this order, with the structure held.", "Cooled in UppASD, the model ends in a spiral or canted state, 0.02 meV per spin below this order. That gain is 3.6% of the cooled state's energy. In that state the Cr–Cr pairs at 4.93 Å that are parallel in this order have a mean cosine of +0.31, and the Cr–Cr pairs at 4.93 Å that are opposed in this order have a mean cosine of −0.81.", "In a classical Monte Carlo (UppASD) the cooled state orders at 1.0 K, against 3.4 K in mean field. Since that state isn't the collinear order that was calculated, neither of its temperatures is given as a value."]}, "run_times": {"this_property": ["r²SCAN+U single point, 18 runs (spin-polarised): from 10 s (40 atoms, 25 k-points) to 37 s (40 atoms, 36 k-points) on 16 vCPUs (AMD EPYC), summing to 6.7 min.", "r²SCAN+U single point, 2 runs (20 atoms, 50 k-points, spin-polarised): 16 to 19 s each on 4 vCPUs (AMD EPYC).", "UppASD, classical Heisenberg Monte Carlo temperature scan with the model's ground state (2 spins and 30 couplings per cell, supercells of some thousands of spins): 29 s on 16 vCPUs (AMD EPYC).", "Together these used 2.0 vCPU-hours."]}}